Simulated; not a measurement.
{"formula": "RbPb2F7", "space_group": "Cmmm", "property": "relaxed structure and formation energy", "method": {"name": "r²SCAN", "program": "dft", "known_error": "On oxides and halides in our tests, it missed measured formation enthalpies by 0.07 eV per atom and volumes by 1% on average. Its competing phases and elements may have used any of our builds. Put on one zero, their energies agreed within 0.13 meV per atom in nine of ten, but about one magnetic run in fifty ended in another state."}, "notes": ["A learned potential took the relaxation's first steps, and DFT finished it. No distortion of lower symmetry was looked for, except any that an order of spins or orbitals brings, so the crystal may be unstable against one.", "The values with spin–orbit coupling rest on a further run, with no atom moved. All the others leave it out. In our tests on four compounds of Pb, formation energies lay 0.12 eV per atom below measured enthalpies on average without the coupling, and 0.03 below with it.", "The hull is built from a list of measured and predicted phases of these elements, in the same method. Most of those were relaxed by a learned potential and then loosely by DFT, which in a few left the potential's cell as it was.", "Without spin–orbit coupling, which lowers free atoms of Tl, Pb, Bi and Po, the cohesive energy is too high.", "The states at the Fermi level are averaged over about 0.1 eV.", "A label such as F1 counts that element's sites, in the structure's order.", "The formation energy is relative to bcc Rb, fcc Pb and F₂ molecules.", "Our list of phases has no other structure of this formula, so none was compared."], "caution": "Some of these results are doubtful; see the notes after them.", "values": {"formation_energy_eV_per_atom": -2.411, "energy_above_hull_meV_per_atom": 92, "cohesive_energy_eV_per_atom": 3.66, "band_gap_eV": 0.0, "states_at_fermi_level_per_eV_per_atom": 0.23, "unenhanced_sommerfeld_coefficient_mJ_per_K2_per_mol_of_atoms": 0.55, "density_g_per_cm3": 5.72, "volume_Å3_per_atom": 18.38, "magnetic_order": "none", "formation_energy_with_spin_orbit_eV_per_atom": -2.343, "band_gap_with_spin_orbit_eV": 0.0, "states_at_fermi_level_with_spin_orbit_per_eV_per_atom": 0.23, "dimensions_of_bonding": 3, "is_polar": false, "nearest_neighbours_Å": {"Pb–F": 2.23, "Rb–F": 3.08}, "neighbours": {"Rb": "10 F (8 at 3.08 and 2 at 3.34 Å)", "Pb": "7 F (3 at 2.23, 2 at 2.30 and 2 at 2.33 Å) [PbF₇ pentagonal bipyramid]", "F1": "2 Pb at 2.23 Å (180° apart)", "F2": "2 Pb at 2.23 Å (171° apart) and 1 Rb at 3.34 Å", "F3": "2 Pb at 2.30 and 2.33 Å (112° apart) and 2 Rb at 3.08 Å"}, "shortest_distances_of_other_pairs_Å": {"Pb–Pb": 3.82}, "lowest_mixture_of_other_formulas": [{"formula": "Pb3F8", "space_group": "Pna2_1", "share_of_atoms": 0.55, "formation_energy_eV_per_atom": -2.394, "structure_is_by_analogy": true}, {"formula": "Rb2PbF6", "space_group": "P-3m1", "share_of_atoms": 0.45, "formation_energy_eV_per_atom": -2.636, "structure_is_by_analogy": true}], "energy_above_that_mixture_meV_per_atom": 92}, "structure": {"cell": {"a": 7.209, "b": 11.476, "c": 4.443}, "sites": [["Rb", "2a", 0, 0, 0], ["Pb", "4j", 0, 0.3056, 0.5], ["F", "2c", 0.5, 0, 0.5], ["F", "4i", 0, 0.2909, 0], ["F", "8q", 0.1874, 0.1438, 0.5]], "relaxed_in": "r²SCAN", "before_relaxation": {"source": "a calculated one from the Alexandria database", "space_group": "Cmmm", "cell": {"a": 7.308, "b": 11.694, "c": 4.506}, "sites": [["Rb", "2a", 0, 0, 0], ["Pb", "4j", 0, 0.3064, 0.5], ["F", "2c", 0.5, 0, 0.5], ["F", "4i", 0, 0.2945, 0], ["F", "8q", 0.187, 0.1445, 0.5]]}}, "notes_on_the_results": {"notes": ["Through its 7 F, Pb shares edges with 2 Pb, and corners with 3 Pb. That count leaves out Rb.", "The relaxed crystal is itself among the listed phases, one from Alexandria.", "No lower state came from starting with parallel or opposed spins.", "Its electrons could fill whole bands, but these overlap the next by at least 1.37 eV.", "In our runs, under 1% of the halogen-rich crystals that began from a measured structure were metals without moments. So the real crystal may distort, split its valences or take moments, and have a gap, though HSE06 seldom opened one in such a metal's own structure."]}, "run_times": {"relaxation_and_ground_state": ["The learned potential PET-MAD, first guess at the structure, which DFT may not use (10 atoms): 30 s on 4 vCPUs (Intel Xeon).", "r²SCAN single point, 10 runs: from 8 s (10 atoms, 96 k-points, spin-polarised, light settings) to 27 s (20 atoms, 48 k-points, spin-polarised, light settings) on 4 vCPUs, summing to 2.3 min.", "r²SCAN single point (20 atoms, 64 k-points, spin-polarised, light settings): 6 s on 16 vCPUs (AMD EPYC).", "r²SCAN relaxation, 2 runs (10 atoms): 5 s (224 k-points, 6 steps) and 19 s (480 k-points, 5 steps) on 16 vCPUs.", "r²SCAN single point with band energies (10 atoms, 240 k-points, bands at 216 k-points): 10 s on 16 vCPUs (Intel Xeon).", "r²SCAN single point with density of states (10 atoms, 147 k-points, 1,176-point k-mesh for the density of states): 8 s on 16 vCPUs (Intel Xeon).", "r²SCAN+SOC single point with density of states (10 atoms, 147 k-points, 1,176-point k-mesh for the density of states): 28 s on 16 vCPUs (Intel Xeon).", "Together these used 31 vCPU-minutes."]}}